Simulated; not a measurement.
{"material": "amorphous B₁O₀.₉₁N₀.₃₉ on InAs", "family": "amorphous insulators on silicon, germanium and other cubic channels", "design": {"channel": "InAs", "host": "B", "guest": null, "share": 0.3, "nitrogen": 0.3}, "what": "one periodic stack of amorphous B₁O₀.₉₁N₀.₃₉ and InAs(001), with two interfaces", "formula": "In48As40B91N39O90", "method": "A stack is periodic, with two abrupt interfaces on InAs(001), and has no native oxide, interlayer, hydrogen or fixed charge. Both of the channel's faces end in In. The insulator has just enough extra anions to take the electrons of the faces' cut bonds. The insulator was melted and quenched between the faces by the learned potential PET-MAD, with every mass set to 25 u, under restraints that keep the channel whole, its back bonds free of anions, the anions apart and the film unpolarised. Then r²SCAN relaxed it for up to about eight steps at one k-point, with the channel's inner planes held, and lined up the two sides by the potentials at their atoms. The insulator's edges are medians over 6 cells of the glass alone, which PET-MAD quenched and r²SCAN relaxed. They are from PBE0 with 1/ε∞ of exact exchange, in one snapshot of PET-MAD's zero-point and 300 K vibrations. The channel's edges are HSE06's at r²SCAN's lattice, with the valence edge raised as spin–orbit coupling raises r²SCAN's. The code is our DFT code, but for the channel's lattice and spin–orbit shift and the glass's ε∞, which are VASP's.", "check_against_measurements": {"summary": "This method failed its check, against internal photoemission from one group on 12 channels and photoemission from seven groups on silicon. Between channels, a change in the insulator's conduction edge over the channel's valence edge was 0.68 eV off (root mean square), where 0.5 was allowed and predicting no change gives 0.70. A change of insulator was 0.69 eV off for electrons, against 0.64, and 0.87 for holes, against 0.92. Without silica, both were about twice as far off as predicting no change. Against internal photoemission, the conduction edges of insulators other than silica lay 0.5 eV too low on silicon, on average, and 0.5 eV too high on germanium. Barriers for holes were 0.7 eV too high on average, and Al₂O₃'s and HfO₂'s on silicon 0.9 to 2.3 eV too high. Nine of the alloy channels weren't compared, SiGe among them. The channel's gap, which the barrier for electrons subtracts, is unchecked, as are the density, the permittivity and the bonds.", "properties": {}}, "caveats": ["The potential feels no long-range field, and it sets where the ions near the interface end up, and so the interface's dipole. Melting eight pairs again in r²SCAN moved their mean barriers by up to 0.7 eV, and the standard errors leave that out.", "A stack has a gap if r²SCAN gives it over 0.3 eV at its one k-point. The others are averaged in, and the mean is unsound if they are the majority.", "By our own rule, a cell is partly crystallised if its cations' strongest Bragg peak is over half a perfect crystal's. Glassy ones have 0.15 to 0.4 of it, and some lie between.", "The hybrid's gaps of these glasses can miss those of real films by about 2 eV either way. Silica's is 9.9 eV against a measured 8.9 (Afanas'ev and Stesmans, 2000)."], "this_stack": {"electron_barrier_ev": null, "hole_barrier_ev": null, "r2scan_gap_at_one_k_point_ev": 0.036}, "mean_of_all_stacks": {"electron_barrier_ev": null, "hole_barrier_ev": null, "percent_with_a_gap": 10.0}, "partly_crystallised": false, "strongest_bragg_peak_of_the_cations": 0.141, "mean_atom_of_the_channel_faces": {"bonds_to_insulator_anions": 2.25, "bonds_to_insulator_cations": 0.0, "bonds_along_the_face": 0.0, "share_with_under_four_bonds": 0.125}, "largest_force_left_ev_angstrom": 0.183, "quench_ps": 13.8, "structure_from_learned_potential": {"lattice_angstrom": [[12.219, 0.0, 0.0], [0.0, 12.219, 0.0], [0.0, 0.0, 39.272]], "sites_fractional": [["In", 0.9984, 0.0139, 0.383], ["In", 0.242, 0.2169, 0.3825], ["In", 0.0508, 0.513, 0.4002], ["In", 0.242, 0.7658, 0.3787], ["In", 0.4546, 0.9543, 0.387], ["In", 0.7316, 0.2268, 0.3876], ["In", 0.5167, 0.5231, 0.3841], ["In", 0.7504, 0.7281, 0.3851], ["As", 0.131, 0.3762, 0.3523], ["As", 0.3908, 0.1198, 0.3478], ["As", 0.1021, 0.874, 0.3431], ["As", 0.376, 0.6322, 0.348], ["As", 0.63, 0.3754, 0.3505], ["As", 0.8749, 0.139, 0.3462], ["As", 0.6241, 0.8703, 0.3521], ["As", 0.8937, 0.6088, 0.3532], ["In", 0.0052, 0.2599, 0.3092], ["In", 0.2485, 0.9999, 0.3107], ["In", 0.9869, 0.7373, 0.3087], ["In", 0.251, 0.5001, 0.3106], ["In", 0.5054, 0.2552, 0.3099], ["In", 0.7488, 0.9997, 0.3109], ["In", 0.5042, 0.7537, 0.3091], ["In", 0.7587, 0.5003, 0.3118], ["As", 0.125, 0.125, 0.2722], ["As", 0.375, 0.375, 0.2722], ["As", 0.125, 0.625, 0.2722], ["As", 0.375, 0.875, 0.2722], ["As", 0.625, 0.125, 0.2722], ["As", 0.875, 0.375, 0.2722], ["As", 0.625, 0.625, 0.2722], ["As", 0.875, 0.875, 0.2722], ["In", 0.0, 0.0, 0.2333], ["In", 0.25, 0.25, 0.2333], ["In", 0.0, 0.5, 0.2333], ["In", 0.25, 0.75, 0.2333], ["In", 0.5, 0.0, 0.2333], ["In", 0.75, 0.25, 0.2333], ["In", 0.5, 0.5, 0.2333], ["In", 0.75, 0.75, 0.2333], ["As", 0.125, 0.375, 0.1945], ["As", 0.375, 0.125, 0.1945], ["As", 0.125, 0.875, 0.1945], ["As", 0.375, 0.625, 0.1945], ["As", 0.625, 0.375, 0.1945], ["As", 0.875, 0.125, 0.1945], ["As", 0.625, 0.875, 0.1945], ["As", 0.875, 0.625, 0.1945], ["In", 0.0, 0.25, 0.1556], ["In", 0.25, 0.0, 0.1556], ["In", 0.0, 0.75, 0.1556], ["In", 0.25, 0.5, 0.1556], ["In", 0.5, 0.25, 0.1556], ["In", 0.75, 0.0, 0.1556], ["In", 0.5, 0.75, 0.1556], ["In", 0.75, 0.5, 0.1556], ["As", 0.125, 0.125, 0.1167], ["As", 0.375, 0.375, 0.1167], ["As", 0.125, 0.625, 0.1167], ["As", 0.375, 0.875, 0.1167], ["As", 0.625, 0.125, 0.1167], ["As", 0.875, 0.375, 0.1167], ["As", 0.625, 0.625, 0.1167], ["As", 0.875, 0.875, 0.1167], ["In", 0.0127, 0.988, 0.0785], ["In", 0.2484, 0.2549, 0.0767], ["In", 0.9984, 0.5057, 0.0785], ["In", 0.2483, 0.753, 0.0788], ["In", 0.5049, 0.9941, 0.0787], ["In", 0.7561, 0.2435, 0.0793], ["In", 0.4933, 0.5075, 0.0804], ["In", 0.7487, 0.7516, 0.0758], ["As", 0.1226, 0.387, 0.0389], ["As", 0.3837, 0.1222, 0.0385], ["As", 0.1422, 0.8799, 0.035], ["As", 0.3518, 0.6087, 0.0432], ["As", 0.6302, 0.3859, 0.0436], ["As", 0.8783, 0.1056, 0.0426], ["As", 0.6146, 0.8678, 0.0359], ["As", 0.89, 0.6366, 0.0348], ["In", 0.9961, 0.2451, 0.0091], ["In", 0.302, 0.9743, 0.9955], ["In", 0.0319, 0.7518, 0.9927], ["In", 0.2181, 0.5161, 0.99], ["In", 0.5435, 0.227, 0.0093], ["In", 0.7314, 0.0157, 0.0013], ["In", 0.4608, 0.7332, 0.0025], ["In", 0.7932, 0.4671, 0.008], ["B", 0.4671, 0.6345, 0.6385], ["B", 0.547, 0.5378, 0.7383], ["B", 0.6914, 0.5707, 0.4907], ["O", 0.8056, 0.672, 0.7637], ["O", 0.7148, 0.2262, 0.8204], ["B", 0.7235, 0.2015, 0.8523], ["N", 0.3631, 0.953, 0.5105], ["O", 0.401, 0.4691, 0.8246], ["B", 0.823, 0.5191, 0.5992], ["B", 0.15, 0.7146, 0.4431], ["B", 0.7127, 0.4321, 0.9293], ["B", 0.1315, 0.149, 0.7073], ["B", 0.2586, 0.0708, 0.9258], ["N", 0.0525, 0.9449, 0.4936], ["N", 0.5603, 0.3606, 0.8065], ["B", 0.3888, 0.6582, 0.5836], ["B", 0.3424, 0.8539, 0.5184], ["O", 0.6951, 0.4668, 0.8976], ["O", 0.081, 0.7188, 0.908], ["O", 0.139, 0.6603, 0.4123], ["B", 0.6971, 0.671, 0.7546], ["N", 0.5731, 0.8939, 0.6114], ["O", 0.1449, 0.0728, 0.9241], ["N", 0.239, 0.4704, 0.6058], ["O", 0.5768, 0.7906, 0.4403], ["B", 0.3128, 0.6388, 0.8989], ["N", 0.6803, 0.1726, 0.9824], ["N", 0.4603, 0.7102, 0.6084], ["O", 0.9314, 0.852, 0.538], ["O", 0.5483, 0.5988, 0.9666], ["O", 0.644, 0.0773, 0.6213], ["N", 0.7474, 0.5127, 0.4645], ["B", 0.484, 0.6867, 0.6964], ["O", 0.7861, 0.3477, 0.7199], ["N", 0.2975, 0.3576, 0.645], ["O", 0.3233, 0.7541, 0.5256], ["B", 0.1921, 0.283, 0.9628], ["O", 0.8334, 0.7473, 0.431], ["B", 0.3318, 0.1253, 0.705], ["O", 0.133, 0.2738, 0.7717], ["O", 0.0478, 0.3776, 0.5492], ["B", 0.1409, 0.167, 0.783], ["B", 0.3459, 0.3043, 0.6731], ["B", 0.3081, 0.0502, 0.5079], ["B", 0.9625, 0.9594, 0.9427], ["O", 0.9658, 0.8664, 0.9603], ["O", 0.2783, 0.6488, 0.5863], ["O", 0.1702, 0.0573, 0.3936], ["O", 0.5937, 0.078, 0.6962], ["O", 0.2073, 0.2594, 0.4306], ["N", 0.8531, 0.3121, 0.9825], ["O", 0.5458, 0.4328, 0.8629], ["B", 0.0541, 0.2481, 0.4912], ["N", 0.0637, 0.8673, 0.8674], ["B", 0.7883, 0.3374, 0.6227], ["N", 0.349, 0.1612, 0.4955], ["B", 0.4779, 0.2273, 0.9063], ["B", 0.314, 0.6158, 0.4664], ["B", 0.8307, 0.9453, 0.746], ["B", 0.2206, 0.9784, 0.4147], ["B", 0.3795, 0.0941, 0.8722], ["O", 0.1303, 0.4322, 0.4468], ["O", 0.7248, 0.4108, 0.8395], ["B", 0.7626, 0.6221, 0.5446], ["B", 0.0385, 0.4344, 0.4724], ["N", 0.3693, 0.8472, 0.7589], ["B", 0.5846, 0.38, 0.7721], ["O", 0.6434, 0.762, 0.7448], ["B", 0.7806, 0.0203, 0.43], ["B", 0.4964, 0.4194, 0.8312], ["O", 0.4335, 0.6229, 0.5524], ["B", 0.5193, 0.8052, 0.6101], ["N", 0.5416, 0.9195, 0.7298], ["O", 0.5764, 0.2555, 0.9196], ["O", 0.7497, 0.2363, 0.6146], ["N", 0.3519, 0.7384, 0.9125], ["O", 0.4579, 0.4153, 0.419], ["B", 0.0864, 0.0566, 0.5031], ["B", 0.8779, 0.5883, 0.7642], ["O", 0.3641, 0.583, 0.9702], ["O", 0.3606, 0.0804, 0.8384], ["B", 0.0923, 0.9414, 0.8387], ["O", 0.866, 0.5596, 0.6295], ["B", 0.789, 0.3932, 0.7522], ["O", 0.3474, 0.1922, 0.6772], ["N", 0.7091, 0.7088, 0.9552], ["O", 0.9918, 0.3281, 0.4784], ["B", 0.3637, 0.794, 0.9404], ["N", 0.195, 0.0845, 0.5133], ["N", 0.7006, 0.1094, 0.4246], ["O", 0.4711, 0.154, 0.8807], ["O", 0.7348, 0.9178, 0.9567], ["B", 0.2391, 0.7193, 0.8267], ["B", 0.328, 0.4693, 0.6324], ["N", 0.1072, 0.2155, 0.9667], ["O", 0.0037, 0.2065, 0.5788], ["N", 0.2686, 0.3611, 0.9614], ["O", 0.942, 0.9649, 0.9079], ["B", 0.1066, 0.9055, 0.4637], ["N", 0.1399, 0.2898, 0.6023], ["B", 0.6753, 0.1768, 0.6328], ["O", 0.3518, 0.5661, 0.4375], ["O", 0.4844, 0.6006, 0.7189], ["N", 0.9143, 0.9732, 0.7624], ["N", 0.9338, 0.5826, 0.9018], ["O", 0.0594, 0.4191, 0.7401], ["B", 0.028, 0.0648, 0.6576], ["O", 0.5513, 0.9806, 0.4353], ["N", 0.8221, 0.3779, 0.6553], ["O", 0.8888, 0.0231, 0.4225], ["O", 0.81, 0.595, 0.5744], ["O", 0.1673, 0.2742, 0.4954], ["O", 0.7434, 0.9224, 0.7284], ["N", 0.7322, 0.1877, 0.8846], ["B", 0.6566, 0.4358, 0.866], ["B", 0.6238, 0.8939, 0.4415], ["O", 0.3859, 0.2762, 0.9194], ["O", 0.7033, 0.358, 0.7737], ["N", 0.7366, 0.9168, 0.444], ["N", 0.5267, 0.4224, 0.7432], ["B", 0.8238, 0.3988, 0.6918], ["O", 0.7134, 0.5063, 0.9559], ["B", 0.8176, 0.829, 0.4531], ["O", 0.3667, 0.5777, 0.8743], ["N", 0.3843, 0.846, 0.9703], ["B", 0.684, 0.2427, 0.9115], ["N", 0.3054, 0.9016, 0.4059], ["O", 0.2329, 0.1417, 0.8002], ["B", 0.9584, 0.8855, 0.5047], ["O", 0.3111, 0.081, 0.9555], ["B", 0.4416, 0.8465, 0.733], ["O", 0.9043, 0.7808, 0.8929], ["O", 0.1815, 0.0066, 0.8417], ["B", 0.0634, 0.304, 0.5742], ["B", 0.6096, 0.6848, 0.4464], ["B", 0.9843, 0.4848, 0.7537], ["O", 0.0684, 0.4959, 0.5017], ["N", 0.8695, 0.8332, 0.4863], ["B", 0.592, 0.0939, 0.4387], ["B", 0.2555, 0.0717, 0.8263], ["N", 0.9309, 0.0084, 0.6535], ["O", 0.3096, 0.0541, 0.8955], ["O", 0.3022, 0.6285, 0.8186], ["O", 0.4092, 0.0559, 0.7166], ["O", 0.0575, 0.0983, 0.7752], ["B", 0.9976, 0.007, 0.7844], ["B", 0.145, 0.6419, 0.9309], ["N", 0.518, 0.1666, 0.4534], ["O", 0.1728, 0.9764, 0.4467], ["B", 0.0794, 0.1162, 0.9487], ["B", 0.5859, 0.187, 0.6895], ["B", 0.8455, 0.4852, 0.446], ["B", 0.4861, 0.3488, 0.717], ["O", 0.2324, 0.1253, 0.721], ["B", 0.9657, 0.8756, 0.8888], ["O", 0.9547, 0.4952, 0.4492], ["O", 0.8686, 0.5064, 0.691], ["O", 0.4608, 0.425, 0.9505], ["N", 0.7454, 0.3161, 0.9365], ["N", 0.6382, 0.6125, 0.4172], ["B", 0.3722, 0.3561, 0.9436], ["N", 0.4125, 0.5377, 0.6372], ["B", 0.0919, 0.4722, 0.5348], ["O", 0.7465, 0.9217, 0.6391], ["B", 0.1206, 0.7715, 0.8763], ["O", 0.3984, 0.3703, 0.6971], ["B", 0.644, 0.87, 0.7349], ["O", 0.7969, 0.4729, 0.4129], ["B", 0.9612, 0.6893, 0.9011], ["B", 0.0747, 0.1912, 0.6069], ["B", 0.2173, 0.3599, 0.6175], ["B", 0.8474, 0.7968, 0.5208], ["O", 0.1555, 0.5447, 0.5526], ["B", 0.3541, 0.5598, 0.8405], ["O", 0.0809, 0.0728, 0.6882], ["O", 0.2295, 0.6882, 0.4663], ["N", 0.9496, 0.3866, 0.9278], ["B", 0.435, 0.1708, 0.4736], ["B", 0.6504, 0.9661, 0.6238], ["O", 0.0129, 0.9528, 0.8146], ["O", 0.017, 0.1436, 0.4964], ["O", 0.9848, 0.0628, 0.9577], ["B", 0.5161, 0.0222, 0.7146], ["O", 0.7971, 0.4111, 0.5956], ["B", 0.2344, 0.1887, 0.5017], ["O", 0.5439, 0.2533, 0.714], ["B", 0.0912, 0.3112, 0.7422], ["B", 0.3804, 0.4543, 0.4394], ["O", 0.433, 0.7808, 0.704], ["O", 0.618, 0.6502, 0.4795], ["B", 0.2169, 0.3544, 0.4475], ["B", 0.3768, 0.6522, 0.5246], ["O", 0.7718, 0.7273, 0.5327], ["B", 0.8391, 0.9664, 0.6469], ["O", 0.9906, 0.5975, 0.7596], ["O", 0.2231, 0.5848, 0.9139], ["B", 0.9452, 0.4846, 0.9136], ["B", 0.713, 0.5313, 0.4298], ["B", 0.8587, 0.4914, 0.6561], ["B", 0.6797, 0.3399, 0.8144], ["B", 0.2199, 0.5515, 0.5815], ["O", 0.7088, 0.5493, 0.5243], ["O", 0.3176, 0.3886, 0.4597], ["N", 0.2212, 0.8099, 0.8059], ["O", 0.5311, 0.6745, 0.665], ["N", 0.8686, 0.4677, 0.7634], ["O", 0.0814, 0.1139, 0.6303], ["O", 0.0822, 0.2489, 0.7133], ["O", 0.0862, 0.8038, 0.4494], ["B", 0.7497, 0.2569, 0.9722], ["B", 0.7225, 0.8145, 0.9558], ["O", 0.372, 0.5942, 0.4956], ["B", 0.4544, 0.5313, 0.9621], ["O", 0.1931, 0.7117, 0.8593], ["B", 0.2953, 0.8289, 0.7817], ["B", 0.6574, 0.6105, 0.9576], ["O", 0.6276, 0.2287, 0.6602], ["O", 0.6427, 0.573, 0.7544], ["B", 0.8691, 0.3389, 0.9462], ["N", 0.1168, 0.6325, 0.9651]]}, "structure_after_r2scan": {"lattice_angstrom": [[12.219, 0.0, 0.0], [0.0, 12.219, 0.0], [0.0, 0.0, 39.272]], "sites_fractional": [["In", 0.0123, 0.0257, 0.3905], ["In", 0.2689, 0.2382, 0.3849], ["In", 0.0495, 0.5109, 0.402], ["In", 0.2394, 0.7616, 0.3812], ["In", 0.4518, 0.9544, 0.3864], ["In", 0.7377, 0.2355, 0.3894], ["In", 0.4988, 0.5157, 0.3856], ["In", 0.7449, 0.722, 0.3846], ["As", 0.1347, 0.3776, 0.3529], ["As", 0.3904, 0.1184, 0.3469], ["As", 0.0972, 0.8744, 0.3466], ["As", 0.3742, 0.6358, 0.3475], ["As", 0.6246, 0.375, 0.352], ["As", 0.8831, 0.1401, 0.3494], ["As", 0.6252, 0.8717, 0.3523], ["As", 0.8924, 0.6029, 0.3545], ["In", 0.0083, 0.2618, 0.3107], ["In", 0.2434, 0.9971, 0.3124], ["In", 0.9868, 0.7367, 0.3103], ["In", 0.2496, 0.5, 0.3111], ["In", 0.5053, 0.2541, 0.3101], ["In", 0.7534, 0.0035, 0.3126], ["In", 0.5061, 0.7557, 0.3094], ["In", 0.7551, 0.4982, 0.3127], ["As", 0.125, 0.125, 0.2722], ["As", 0.375, 0.375, 0.2722], ["As", 0.125, 0.625, 0.2722], ["As", 0.375, 0.875, 0.2722], ["As", 0.625, 0.125, 0.2722], ["As", 0.875, 0.375, 0.2722], ["As", 0.625, 0.625, 0.2722], ["As", 0.875, 0.875, 0.2722], ["In", 0.0, 0.0, 0.2333], ["In", 0.25, 0.25, 0.2333], ["In", 0.0, 0.5, 0.2333], ["In", 0.25, 0.75, 0.2333], ["In", 0.5, 0.0, 0.2333], ["In", 0.75, 0.25, 0.2333], ["In", 0.5, 0.5, 0.2333], ["In", 0.75, 0.75, 0.2333], ["As", 0.125, 0.375, 0.1945], ["As", 0.375, 0.125, 0.1945], ["As", 0.125, 0.875, 0.1945], ["As", 0.375, 0.625, 0.1945], ["As", 0.625, 0.375, 0.1945], ["As", 0.875, 0.125, 0.1945], ["As", 0.625, 0.875, 0.1945], ["As", 0.875, 0.625, 0.1945], ["In", 0.0, 0.25, 0.1556], ["In", 0.25, 0.0, 0.1556], ["In", 0.0, 0.75, 0.1556], ["In", 0.25, 0.5, 0.1556], ["In", 0.5, 0.25, 0.1556], ["In", 0.75, 0.0, 0.1556], ["In", 0.5, 0.75, 0.1556], ["In", 0.75, 0.5, 0.1556], ["As", 0.125, 0.125, 0.1167], ["As", 0.375, 0.375, 0.1167], ["As", 0.125, 0.625, 0.1167], ["As", 0.375, 0.875, 0.1167], ["As", 0.625, 0.125, 0.1167], ["As", 0.875, 0.375, 0.1167], ["As", 0.625, 0.625, 0.1167], ["As", 0.875, 0.875, 0.1167], ["In", 0.0119, 0.9885, 0.0777], ["In", 0.2456, 0.2562, 0.0763], ["In", 0.9971, 0.5062, 0.0782], ["In", 0.2489, 0.7526, 0.0777], ["In", 0.5025, 0.9956, 0.0781], ["In", 0.7538, 0.2443, 0.0785], ["In", 0.4929, 0.5078, 0.0797], ["In", 0.746, 0.7523, 0.0758], ["As", 0.1193, 0.3876, 0.0376], ["As", 0.3741, 0.1197, 0.038], ["As", 0.1395, 0.8791, 0.034], ["As", 0.3469, 0.6023, 0.0423], ["As", 0.622, 0.3803, 0.0425], ["As", 0.8743, 0.1047, 0.0422], ["As", 0.6071, 0.8628, 0.0361], ["As", 0.8837, 0.6332, 0.0352], ["In", 0.9866, 0.2474, 0.008], ["In", 0.2966, 0.9762, 0.9928], ["In", 0.0206, 0.7501, 0.9932], ["In", 0.2043, 0.5165, 0.9864], ["In", 0.5287, 0.2239, 0.007], ["In", 0.7254, 0.0099, 0.0022], ["In", 0.4522, 0.7297, 0.0012], ["In", 0.7826, 0.4661, 0.0078], ["B", 0.4359, 0.6706, 0.637], ["B", 0.5373, 0.5344, 0.7354], ["B", 0.703, 0.5985, 0.4907], ["O", 0.7674, 0.6876, 0.7677], ["O", 0.686, 0.2278, 0.8214], ["B", 0.6999, 0.1995, 0.8528], ["N", 0.3577, 0.9479, 0.4935], ["O", 0.3737, 0.4766, 0.8231], ["B", 0.7628, 0.5735, 0.6048], ["B", 0.1767, 0.6927, 0.4492], ["B", 0.686, 0.4236, 0.9311], ["B", 0.0826, 0.172, 0.7082], ["B", 0.2507, 0.0677, 0.9277], ["N", 0.0449, 0.942, 0.4895], ["N", 0.5294, 0.3602, 0.8075], ["B", 0.3815, 0.6695, 0.5809], ["B", 0.3797, 0.8543, 0.506], ["O", 0.656, 0.4591, 0.9007], ["O", 0.0528, 0.7164, 0.907], ["O", 0.1557, 0.6488, 0.4173], ["B", 0.659, 0.6825, 0.7588], ["N", 0.5242, 0.9363, 0.6093], ["O", 0.1449, 0.0341, 0.9382], ["N", 0.2478, 0.4773, 0.5975], ["O", 0.572, 0.7952, 0.4346], ["B", 0.2874, 0.6478, 0.8963], ["N", 0.6721, 0.1663, 0.9852], ["N", 0.4365, 0.7388, 0.6056], ["O", 0.9003, 0.9093, 0.5346], ["O", 0.5329, 0.6036, 0.9623], ["O", 0.5969, 0.1186, 0.6199], ["N", 0.7372, 0.5183, 0.4663], ["B", 0.4622, 0.6773, 0.6978], ["O", 0.7486, 0.3727, 0.7223], ["N", 0.3002, 0.3721, 0.6397], ["O", 0.411, 0.7642, 0.5193], ["B", 0.1832, 0.2809, 0.9613], ["O", 0.8251, 0.7449, 0.4304], ["B", 0.2877, 0.1331, 0.6992], ["O", 0.0837, 0.2871, 0.7766], ["O", 0.0377, 0.3844, 0.5477], ["B", 0.0848, 0.1802, 0.7874], ["B", 0.3342, 0.317, 0.6696], ["B", 0.3047, 0.0457, 0.4956], ["B", 0.9444, 0.9603, 0.9463], ["O", 0.9448, 0.8694, 0.965], ["O", 0.271, 0.6607, 0.5781], ["O", 0.1885, 0.0612, 0.3919], ["O", 0.5397, 0.0715, 0.695], ["O", 0.192, 0.2499, 0.4298], ["N", 0.8406, 0.3087, 0.9821], ["O", 0.5089, 0.4292, 0.8643], ["B", 0.0422, 0.2449, 0.4906], ["N", 0.0254, 0.8677, 0.8681], ["B", 0.7207, 0.3896, 0.6257], ["N", 0.3447, 0.1613, 0.4873], ["B", 0.4556, 0.2187, 0.9058], ["B", 0.3548, 0.5967, 0.4675], ["B", 0.7641, 0.9672, 0.7559], ["B", 0.2186, 0.9716, 0.4113], ["B", 0.3416, 0.1049, 0.8707], ["O", 0.1098, 0.4199, 0.4467], ["O", 0.6907, 0.4101, 0.8426], ["B", 0.7415, 0.6761, 0.5477], ["B", 0.0198, 0.4309, 0.4722], ["N", 0.295, 0.8607, 0.7511], ["B", 0.5573, 0.3831, 0.7736], ["O", 0.6008, 0.7731, 0.7513], ["B", 0.7805, 0.023, 0.4307], ["B", 0.465, 0.4209, 0.8314], ["O", 0.4413, 0.6159, 0.555], ["B", 0.4838, 0.8405, 0.6067], ["N", 0.4818, 0.9086, 0.7264], ["O", 0.5534, 0.2349, 0.9221], ["O", 0.6763, 0.2921, 0.6168], ["N", 0.3229, 0.7467, 0.9114], ["O", 0.3864, 0.388, 0.4034], ["B", 0.081, 0.0517, 0.498], ["B", 0.8426, 0.6062, 0.7677], ["O", 0.3496, 0.5861, 0.9682], ["O", 0.3194, 0.0879, 0.8376], ["B", 0.0508, 0.9473, 0.8408], ["O", 0.806, 0.6088, 0.6357], ["B", 0.7581, 0.4109, 0.7552], ["O", 0.3189, 0.2065, 0.6747], ["N", 0.7059, 0.7005, 0.9595], ["O", 0.9754, 0.3246, 0.4808], ["B", 0.3444, 0.7945, 0.9399], ["N", 0.1929, 0.0788, 0.5032], ["N", 0.7024, 0.1134, 0.4248], ["O", 0.4423, 0.1452, 0.8805], ["O", 0.7194, 0.9111, 0.9579], ["B", 0.1977, 0.7179, 0.8234], ["B", 0.328, 0.4834, 0.6264], ["N", 0.1034, 0.2088, 0.967], ["O", 0.9752, 0.242, 0.5869], ["N", 0.2561, 0.3625, 0.9595], ["O", 0.9212, 0.9669, 0.912], ["B", 0.101, 0.885, 0.4623], ["N", 0.1374, 0.3014, 0.5999], ["B", 0.6237, 0.2135, 0.6354], ["O", 0.3893, 0.5431, 0.438], ["O", 0.5162, 0.5819, 0.7049], ["N", 0.8474, 0.9924, 0.7732], ["N", 0.9011, 0.5839, 0.9035], ["O", 0.0307, 0.4427, 0.7458], ["B", 0.9807, 0.1051, 0.6603], ["O", 0.5504, 0.9866, 0.4332], ["N", 0.763, 0.4224, 0.6582], ["O", 0.8899, 0.0269, 0.4263], ["O", 0.7561, 0.6533, 0.5808], ["O", 0.1591, 0.2725, 0.4901], ["O", 0.6759, 0.948, 0.738], ["N", 0.7109, 0.1845, 0.8851], ["B", 0.6194, 0.4316, 0.8684], ["B", 0.6209, 0.8979, 0.4382], ["O", 0.3683, 0.281, 0.9163], ["O", 0.6769, 0.3674, 0.7771], ["N", 0.7329, 0.9181, 0.4425], ["N", 0.5063, 0.4239, 0.7433], ["B", 0.7752, 0.4331, 0.6946], ["O", 0.6956, 0.4993, 0.9576], ["B", 0.8103, 0.8282, 0.4522], ["O", 0.3436, 0.5919, 0.8714], ["N", 0.3739, 0.8419, 0.9701], ["B", 0.6615, 0.2326, 0.9126], ["N", 0.3082, 0.8968, 0.4079], ["O", 0.173, 0.1518, 0.8064], ["B", 0.9436, 0.9002, 0.5017], ["O", 0.3276, 0.0786, 0.9516], ["B", 0.3883, 0.8312, 0.7333], ["O", 0.8737, 0.7835, 0.8984], ["O", 0.1555, 0.9858, 0.8395], ["B", 0.0509, 0.3197, 0.5752], ["B", 0.6076, 0.6925, 0.4442], ["B", 0.9523, 0.5071, 0.7578], ["O", 0.0509, 0.499, 0.4996], ["N", 0.8602, 0.8327, 0.4856], ["B", 0.5907, 0.0995, 0.435], ["B", 0.2121, 0.0721, 0.827], ["N", 0.8905, 0.0523, 0.6467], ["O", 0.2599, 0.085, 0.8938], ["O", 0.2636, 0.6286, 0.8167], ["O", 0.3509, 0.0467, 0.7089], ["O", 0.0001, 0.1147, 0.7782], ["B", 0.9393, 0.0285, 0.791], ["B", 0.1212, 0.6423, 0.9286], ["N", 0.5125, 0.1773, 0.4448], ["O", 0.1331, 0.9492, 0.4349], ["B", 0.0731, 0.1022, 0.9541], ["B", 0.5431, 0.1825, 0.6939], ["B", 0.8285, 0.4773, 0.4474], ["B", 0.4623, 0.3477, 0.7183], ["O", 0.1879, 0.1427, 0.7146], ["B", 0.9347, 0.8767, 0.8921], ["O", 0.9374, 0.4866, 0.4485], ["O", 0.8187, 0.5412, 0.696], ["O", 0.4455, 0.4301, 0.9465], ["N", 0.7226, 0.3084, 0.9378], ["N", 0.6249, 0.6063, 0.4179], ["B", 0.3574, 0.3601, 0.9403], ["N", 0.3993, 0.5642, 0.6346], ["B", 0.0784, 0.4782, 0.5326], ["O", 0.7071, 0.9635, 0.6309], ["B", 0.0884, 0.7745, 0.8752], ["O", 0.3889, 0.3781, 0.6944], ["B", 0.5872, 0.8764, 0.7382], ["O", 0.7717, 0.4514, 0.4159], ["B", 0.9315, 0.69, 0.9033], ["B", 0.0545, 0.2257, 0.6126], ["B", 0.2218, 0.3707, 0.6116], ["B", 0.8216, 0.8386, 0.5208], ["O", 0.1411, 0.5542, 0.5489], ["B", 0.3247, 0.5665, 0.8381], ["O", 0.0095, 0.1011, 0.6939], ["O", 0.2653, 0.6621, 0.4686], ["N", 0.9266, 0.385, 0.9265], ["B", 0.4303, 0.1769, 0.4656], ["B", 0.6058, 0.0073, 0.6201], ["O", 0.9644, 0.9829, 0.8224], ["O", 0.01, 0.1404, 0.4971], ["O", 0.9703, 0.0637, 0.9609], ["B", 0.457, 0.0121, 0.7103], ["O", 0.7285, 0.4685, 0.6], ["B", 0.2299, 0.1853, 0.4938], ["O", 0.5009, 0.2418, 0.7206], ["B", 0.0531, 0.3324, 0.7465], ["B", 0.3561, 0.434, 0.4334], ["O", 0.4009, 0.7246, 0.7224], ["O", 0.6335, 0.6789, 0.4778], ["B", 0.1949, 0.3398, 0.4502], ["B", 0.423, 0.6513, 0.5234], ["O", 0.7434, 0.7842, 0.538], ["B", 0.7997, 0.0094, 0.6391], ["O", 0.9551, 0.6196, 0.764], ["O", 0.2004, 0.5884, 0.9112], ["B", 0.9198, 0.484, 0.9129], ["B", 0.6963, 0.5247, 0.4319], ["B", 0.8011, 0.5348, 0.6609], ["B", 0.6489, 0.3412, 0.8163], ["B", 0.2172, 0.5604, 0.5748], ["O", 0.7314, 0.5946, 0.5238], ["O", 0.2968, 0.3888, 0.4588], ["N", 0.1631, 0.7944, 0.7998], ["O", 0.4716, 0.7225, 0.6661], ["N", 0.837, 0.4857, 0.7671], ["O", 0.0543, 0.1687, 0.6414], ["O", 0.0458, 0.2748, 0.7171], ["O", 0.1142, 0.775, 0.4622], ["B", 0.7364, 0.2516, 0.9732], ["B", 0.7129, 0.8072, 0.9576], ["O", 0.4192, 0.5858, 0.4954], ["B", 0.4393, 0.5358, 0.9582], ["O", 0.1659, 0.7224, 0.8581], ["B", 0.2276, 0.8246, 0.7742], ["B", 0.6459, 0.6067, 0.9576], ["O", 0.5931, 0.2388, 0.6682], ["O", 0.6085, 0.5818, 0.7587], ["B", 0.8498, 0.3359, 0.9456], ["N", 0.098, 0.632, 0.9635]]}, "definitions": "The barrier for holes is the channel's valence edge less the insulator's, and that for electrons is the insulator's conduction edge less the channel's. By our own rule, the glass's valence edge passes over one filled level for every 20 anions, which in oxides usually puts it 0.2 to 0.7 eV under the highest, and with nitrogen can put it further. Its conduction edge passes over up to as many empty levels that are spread over fewer than ten atoms.", "notes_on_the_results": {"why_null": "Most of this design's stacks have no gap, so charge can cross their interfaces and pin the line-up. The mean barriers are left null, as are those of each stack with no gap."}, "run_times": ["r²SCAN and HSE06 on the channel's crystal in our DFT code (8 atoms): 52 s on 16 vCPUs (AMD EPYC).", "melt, quench and vibrations of the glass with PET-MAD, 6 runs (136 atoms): 3,403 to 3,578 s each on 4 vCPUs (AMD EPYC).", "r²SCAN relaxation of the glass in our DFT code, 6 runs (136 atoms): 225 to 454 s each on 16 vCPUs (AMD EPYC).", "levels of the glass in our DFT code, once with HSE06 and twice with dielectric-dependent PBE0, 6 runs (136 atoms): 219 to 426 s each on 16 vCPUs (AMD EPYC, Intel Xeon).", "melt and quench of the insulator on the channel with PET-MAD, 10 runs (308 atoms): 629 to 2,347 s each on 16 vCPUs (AMD EPYC, Intel Xeon).", "r²SCAN relaxation of the stack in our DFT code, 10 runs (308 atoms): 593 to 1,280 s each on 16 vCPUs (Intel Xeon)."]}